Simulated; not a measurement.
{"material": "amorphous SiO₂/largely crystalline HfO₂ with an oxide layer of 50% Nb and 50% Ta", "family": "dipole layers between amorphous silica and largely crystalline hafnia", "design": {"dopant": "Nb", "codopant": "Ta", "share": 50}, "added_cations_1e14_per_cm2": {"Nb": 3.63, "Ta": 3.63}, "method": "Learned potentials made this structure. NEP89 quenched the two films, and PET-MAD relaxed them, and then, with every mass set to 25 u, melted the middle of the stack at 5000 K, held it at 3200 K for 4.5 ps, cooled it to 1400 K in 9 ps and then to 100 K, and relaxed it. r²SCAN at 500 eV (PAW, Γ point, dipole correction) then relaxed it for up to 12 steps, towards 0.12 eV/Å. Atoms tagged 0 stayed where the potentials put them, and those tagged 2 moved as one body. The undoped stacks' and crystalline oxides' values were calculated beforehand in the DFT code, with the same PAW files. A threshold shift is the vacuum step of a blank, which is the same stack with a layer of HfO₂, less this stack's.", "check_against_measurements": "This method missed its check: for six elements, differences between mean shifts were 0.32 V off, where 0.25 was allowed and predicting no change gives 0.44. That supports a large change's direction, and not its size. The other quantities are unchecked. No measured shift was compared for Nb.", "limits": "There is no silicon channel, gate metal or fixed charge, and the layer was put at the interface by hand. The potentials have no explicit long-range electrostatics. PET-MAD's energies favour large dipoles more than r²SCAN's do, so it probably exaggerates differences between layers. The slab's free faces can set its gap. The melt's height is fixed by an assumed volume for each oxide, which the added thickness mostly repeats.", "note": "This is one small glass. Its step scatters from glass to glass by 0.6 to 1.2 V, depending on the layer, so only the mean of many is a prediction. A state's shares are as the DFT code divides it among the atoms, and another division would give other shares.", "zero_of_the_shifts": "The blank only adds HfO₂ to HfO₂, which should shift nothing, yet its vacuum step lies 0.26 ± 0.05 V from that of the stack with no layer, for an unknown cause. So the zero of these shifts is unsure by about that much, and those from the blank were mostly more negative than the measured ones. This layer's mean shift is negative from the blank and positive from the stack with no layer, so the calculation doesn't show which way it moves a threshold.", "threshold_shift_of_all_cells_V": {"mean": -0.201, "standard_error": 0.067, "cells": 128, "mean_from_the_stack_with_no_layer": 0.063}, "r2SCAN": {"vacuum_step_hafnia_less_silica_eV": -2.1, "slab_gap_eV": 3.065, "highest_filled_state_shares": {"Si": 0.0, "O": 0.94, "Hf": 0.06, "Nb": 0.0, "Ta": 0.0}, "lowest_empty_state_shares": {"Si": 0.0, "O": 0.33, "Hf": 0.05, "Nb": 0.62, "Ta": 0.0}, "threshold_shift_V": 0.168, "largest_force_left_eV_per_angstrom": 0.115, "dopants": {"Nb": {"effective_coordination_number": 4.35, "oxygen_bond_angstrom": 1.899, "share_of_its_oxygens_on_Si": 0.19, "share_of_its_oxygens_on_Hf": 0.62}, "Ta": {"effective_coordination_number": 4.86, "oxygen_bond_angstrom": 1.919, "share_of_its_oxygens_on_Si": 0.44, "share_of_its_oxygens_on_Hf": 0.33}}, "Si_O_Si_bridges": 42, "oxygens_on_one_Si": 13, "O_O_bonds": 0}, "structure_from_the_learned_potentials": {"cell_angstrom": [10.5, 10.5, 30.0], "elements": "Si O O O O Si Si O O O Si O Si O O Si Si O Si Si O O O O O O O Si O O Si O O O O O O O Si O Si Si O O Si O Si O O O O Si O O O O Si O O O Si O O Si O O Si O O Si Si Si O Hf Hf O O O O O O O O Hf O Hf O O O O O Hf O Hf O Hf O O O O O Hf Hf O O Hf Hf O O O O O Hf Hf O O O O Hf Hf O O O O Hf Hf O O O O Hf Hf O O Hf Hf O Hf Hf O O O Hf O O O O Nb O O O Ta Nb Ta Nb O O O O O O O O Ta O Ta Nb O O O O O", "tags": "0000010110110111001010101011001011000011011001010110110111100001101001002212221211111122212121211221211122121112221111221221121112222221122122111111111111111111111111111111", "positions_angstrom": [[2.89, 8.423, 5.847], [7.888, 6.806, 6.195], [8.286, 2.009, 7.173], [9.665, 8.575, 5.699], [4.387, 8.602, 5.271], [8.689, 7.366, 15.214], [6.776, 9.222, 8.728], [6.523, 5.594, 9.964], [9.794, 10.235, 14.325], [8.072, 8.752, 7.864], [2.574, 9.642, 10.669], [7.189, 6.783, 15.428], [1.938, 3.24, 6.914], [7.116, 0.063, 9.561], [7.392, 3.617, 15.993], [7.676, 4.767, 9.26], [1.843, 8.073, 8.388], [3.144, 2.26, 6.434], [7.741, 0.056, 11.076], [1.388, 6.0, 6.388], [5.425, 1.572, 10.893], [4.971, 0.527, 5.681], [3.868, 10.282, 9.927], [1.742, 9.541, 5.489], [8.411, 7.256, 11.155], [8.966, 5.626, 8.383], [9.33, 10.348, 10.794], [9.457, 10.224, 15.914], [0.643, 9.047, 7.846], [0.4, 2.81, 6.609], [10.458, 0.828, 10.195], [2.182, 4.626, 6.151], [7.05, 9.301, 11.868], [9.058, 8.621, 16.193], [7.006, 9.18, 5.436], [5.868, 2.868, 6.126], [1.496, 6.551, 7.92], [10.315, 5.756, 6.091], [6.845, 7.776, 11.211], [6.282, 8.098, 9.732], [8.16, 8.385, 6.27], [6.277, 2.321, 12.016], [8.744, 4.12, 10.345], [10.125, 0.452, 6.219], [8.85, 5.644, 6.759], [3.195, 2.305, 10.193], [0.329, 9.528, 6.309], [2.212, 8.222, 9.94], [4.987, 1.571, 8.185], [10.483, 2.168, 11.1], [5.785, 6.751, 11.9], [9.874, 1.693, 7.19], [1.355, 0.123, 10.342], [9.972, 3.473, 13.29], [2.157, 7.042, 5.411], [0.18, 8.431, 12.289], [9.519, 7.316, 12.332], [4.055, 4.8, 10.22], [10.126, 5.79, 12.463], [5.635, 9.435, 7.601], [4.702, 1.822, 6.592], [6.578, 3.609, 8.487], [3.113, 8.473, 7.464], [5.39, 5.226, 11.222], [4.988, 8.804, 16.445], [1.97, 3.516, 8.498], [2.756, 3.835, 9.923], [10.328, 1.296, 8.675], [8.047, 4.34, 6.295], [4.387, 1.314, 9.709], [7.188, 3.207, 7.017], [5.518, 9.542, 5.988], [3.502, 2.061, 22.901], [0.001, 0.59, 24.294], [2.152, 6.294, 18.344], [6.997, 2.06, 22.906], [5.247, 4.548, 24.671], [5.252, 6.989, 24.722], [10.38, 9.028, 18.886], [5.253, 9.797, 24.667], [1.496, 4.368, 10.855], [7.836, 6.045, 20.115], [5.42, 8.63, 21.025], [1.579, 10.228, 18.059], [4.453, 7.756, 18.784], [1.199, 2.822, 19.193], [10.498, 4.588, 22.714], [10.496, 7.312, 22.909], [0.007, 9.839, 22.71], [0.281, 6.136, 18.766], [1.754, 9.794, 24.665], [3.475, 8.567, 20.424], [3.499, 4.589, 22.715], [3.572, 4.582, 20.659], [10.5, 2.063, 22.908], [7.094, 4.203, 20.612], [0.728, 3.416, 15.748], [3.5, 7.309, 22.911], [8.748, 4.548, 24.67], [2.138, 1.84, 17.755], [7.004, 7.308, 22.903], [2.103, 1.869, 15.687], [9.18, 7.241, 19.092], [8.358, 6.112, 17.617], [1.754, 1.736, 24.717], [3.502, 0.59, 24.292], [4.86, 10.394, 17.644], [8.746, 6.992, 24.729], [2.631, 4.345, 18.771], [5.776, 5.477, 18.084], [8.637, 3.25, 21.121], [3.506, 9.834, 22.711], [7.0, 5.842, 24.298], [8.748, 3.178, 23.196], [5.184, 3.372, 21.007], [0.346, 0.257, 16.585], [1.601, 8.822, 21.047], [8.675, 0.586, 20.049], [6.999, 0.592, 24.297], [8.749, 8.428, 23.194], [2.113, 8.273, 17.652], [1.747, 4.544, 24.67], [8.754, 9.801, 24.662], [2.811, 6.539, 20.238], [5.531, 2.832, 15.28], [1.749, 8.425, 23.194], [3.452, 10.149, 19.163], [7.136, 3.084, 18.79], [3.0, 10.357, 16.45], [5.248, 1.741, 24.724], [5.249, 3.18, 23.196], [5.253, 8.426, 23.195], [1.744, 6.986, 24.723], [7.0, 9.838, 22.713], [10.495, 5.84, 24.299], [7.115, 9.74, 20.5], [1.962, 3.314, 21.0], [1.75, 3.178, 23.194], [3.497, 5.84, 24.301], [8.82, 8.598, 21.004], [8.748, 1.741, 24.723], [7.001, 4.586, 22.715], [10.412, 9.969, 20.67], [5.269, 1.504, 16.662], [5.305, 4.914, 15.446], [1.008, 0.866, 19.777], [7.677, 1.491, 11.839], [3.774, 5.476, 14.376], [5.809, 2.062, 13.541], [8.345, 0.643, 16.763], [7.26, 8.33, 19.0], [3.259, 8.21, 15.956], [5.99, 6.867, 19.343], [0.2, 4.695, 14.523], [8.228, 1.667, 18.455], [8.696, 7.711, 13.667], [5.311, 5.864, 20.732], [6.348, 0.338, 19.003], [4.322, 5.033, 12.728], [1.69, 8.62, 14.837], [9.756, 6.097, 15.379], [1.667, 0.931, 14.01], [3.503, 3.144, 15.106], [1.059, 9.697, 13.496], [6.287, 3.908, 11.748], [10.245, 3.977, 11.446], [7.007, 5.315, 16.607], [2.588, 9.536, 12.276], [3.006, 6.319, 16.435], [1.852, 5.295, 14.031], [3.968, 7.322, 14.35], [9.813, 2.612, 18.452]]}, "structure_after_r2SCAN": {"cell_angstrom": [10.5, 10.5, 30.0], "elements": "Si O O O O Si Si O O O Si O Si O O Si Si O Si Si O O O O O O O Si O O Si O O O O O O O Si O Si Si O O Si O Si O O O O Si O O O O Si O O O Si O O Si O O Si O O Si Si Si O Hf Hf O O O O O O O O Hf O Hf O O O O O Hf O Hf O Hf O O O O O Hf Hf O O Hf Hf O O O O O Hf Hf O O O O Hf Hf O O O O Hf Hf O O O O Hf Hf O O Hf Hf O Hf Hf O O O Hf O O O O Nb O O O Ta Nb Ta Nb O O O O O O O O Ta O Ta Nb O O O O O", "tags": "0000010110110111001010101011001011000011011001010110110111100001101001002212221211111122212121211221211122121112221111221221121112222221122122111111111111111111111111111111", "positions_angstrom": [[2.89, 8.423, 5.847], [7.888, 6.806, 6.195], [8.286, 2.009, 7.173], [9.665, 8.575, 5.699], [4.387, 8.602, 5.271], [8.752, 7.004, 15.224], [6.776, 9.222, 8.728], [6.584, 5.538, 10.013], [9.867, 9.945, 14.455], [8.072, 8.752, 7.864], [2.592, 9.596, 10.669], [7.267, 6.398, 15.468], [1.938, 3.24, 6.914], [7.116, 0.044, 9.584], [7.463, 3.174, 16.044], [7.715, 4.727, 9.255], [1.843, 8.073, 8.388], [3.144, 2.26, 6.434], [7.773, -0.011, 11.082], [1.388, 6.0, 6.388], [5.442, 1.592, 10.87], [4.971, 0.527, 5.681], [3.909, 10.248, 9.976], [1.742, 9.541, 5.489], [8.404, 7.202, 11.154], [8.966, 5.626, 8.383], [9.354, 10.278, 10.769], [9.503, 9.823, 16.028], [0.643, 9.047, 7.846], [0.4, 2.81, 6.609], [10.482, 0.773, 10.18], [2.182, 4.626, 6.151], [7.073, 9.236, 11.873], [9.108, 8.224, 16.24], [7.006, 9.18, 5.436], [5.868, 2.868, 6.126], [1.496, 6.551, 7.92], [10.315, 5.756, 6.091], [6.839, 7.714, 11.198], [6.291, 8.071, 9.722], [8.16, 8.385, 6.27], [6.311, 2.255, 12.022], [8.806, 4.021, 10.285], [10.125, 0.452, 6.219], [8.85, 5.644, 6.759], [3.178, 2.239, 10.17], [0.329, 9.528, 6.309], [2.241, 8.179, 9.936], [4.987, 1.571, 8.185], [10.533, 2.072, 11.135], [5.776, 6.689, 11.904], [9.874, 1.693, 7.19], [1.381, 0.057, 10.291], [10.015, 3.328, 13.314], [2.157, 7.042, 5.411], [0.174, 8.298, 12.32], [9.52, 7.17, 12.314], [4.101, 4.712, 10.253], [10.15, 5.674, 12.328], [5.635, 9.435, 7.601], [4.702, 1.822, 6.592], [6.578, 3.609, 8.487], [3.113, 8.473, 7.464], [5.44, 5.142, 11.244], [4.983, 8.275, 16.73], [1.97, 3.516, 8.498], [2.782, 3.781, 9.918], [10.328, 1.296, 8.675], [8.047, 4.34, 6.295], [4.399, 1.282, 9.705], [7.188, 3.207, 7.017], [5.518, 9.542, 5.988], [3.497, 1.382, 23.047], [-0.004, -0.088, 24.44], [2.281, 5.709, 18.456], [6.992, 1.382, 23.052], [5.242, 3.87, 24.817], [5.247, 6.311, 24.868], [10.399, 8.416, 19.038], [5.248, 9.119, 24.813], [1.535, 4.296, 10.864], [7.848, 5.382, 20.167], [5.43, 7.939, 21.127], [1.586, 9.644, 18.199], [4.307, 6.909, 18.931], [1.221, 2.22, 19.354], [10.493, 3.91, 22.86], [10.491, 6.633, 23.055], [0.002, 9.161, 22.856], [0.383, 5.568, 18.898], [1.749, 9.116, 24.811], [3.466, 7.915, 20.573], [3.494, 3.911, 22.861], [3.566, 3.962, 20.814], [10.494, 1.385, 23.054], [7.077, 3.564, 20.742], [0.795, 2.965, 15.929], [3.495, 6.631, 23.057], [8.742, 3.87, 24.816], [2.24, 1.265, 17.954], [6.999, 6.629, 23.049], [2.226, 1.488, 15.891], [9.249, 6.603, 19.227], [8.461, 5.637, 17.661], [1.749, 1.058, 24.863], [3.497, -0.088, 24.438], [4.858, 9.952, 17.756], [8.741, 6.314, 24.875], [2.677, 3.749, 18.915], [5.88, 4.96, 18.078], [8.598, 2.571, 21.258], [3.501, 9.156, 22.856], [6.995, 5.163, 24.444], [8.743, 2.5, 23.342], [5.181, 2.717, 21.165], [0.367, -0.218, 16.781], [1.607, 8.189, 21.202], [8.682, -0.069, 20.198], [6.994, -0.086, 24.443], [8.744, 7.75, 23.34], [2.079, 7.703, 17.733], [1.742, 3.866, 24.816], [8.749, 9.122, 24.808], [2.774, 5.881, 20.458], [5.594, 2.433, 15.358], [1.744, 7.747, 23.34], [3.485, 9.464, 19.283], [7.106, 2.475, 18.912], [3.015, 9.82, 16.597], [5.242, 1.063, 24.87], [5.244, 2.502, 23.342], [5.248, 7.748, 23.341], [1.738, 6.308, 24.869], [6.995, 9.159, 22.859], [10.49, 5.162, 24.445], [7.122, 9.107, 20.626], [1.968, 2.671, 21.154], [1.745, 2.5, 23.34], [3.492, 5.161, 24.447], [8.82, 7.96, 21.151], [8.743, 1.062, 24.869], [6.996, 3.907, 22.861], [10.424, 9.341, 20.815], [5.247, 0.996, 16.644], [5.407, 4.513, 15.458], [1.014, 0.254, 19.927], [7.703, 1.415, 11.86], [3.832, 5.092, 14.456], [5.816, 1.92, 13.531], [8.366, 0.197, 16.893], [7.253, 7.708, 19.141], [3.26, 7.76, 16.082], [5.991, 6.25, 19.446], [0.289, 4.263, 14.696], [8.239, 1.082, 18.641], [8.73, 7.438, 13.703], [5.345, 5.175, 20.811], [6.366, -0.247, 19.131], [4.38, 4.862, 12.773], [1.773, 8.252, 14.85], [9.811, 5.734, 15.388], [1.76, 0.61, 14.23], [3.567, 2.799, 15.258], [1.125, 9.422, 13.584], [6.367, 3.848, 11.804], [10.283, 3.903, 11.433], [7.107, 4.898, 16.606], [2.573, 9.441, 12.281], [3.027, 5.811, 16.489], [1.904, 4.847, 14.095], [4.041, 6.941, 14.496], [9.827, 2.029, 18.651]]}, "run_times": ["melt and quench of 2 cells with the learned potential PET-MAD, 64 runs (172 atoms): 2,566 to 5,999 s each on 4 vCPUs (AMD EPYC, Intel Xeon).", "r²SCAN relaxation, 128 runs (172 atoms): 135 to 1,030 s each on 16 vCPUs (AMD EPYC, Intel Xeon).", "HSE06 single point, 4 runs (172 atoms): 442 to 1,088 s each on 16 vCPUs (AMD EPYC, Intel Xeon)."]}